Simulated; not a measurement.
{"about": "The threshold displacement energy is the least kinetic energy that one atom of a crystal has to be given for a defect to be left behind. It decides which ions and electrons damage the crystal in plasma etching, ion implantation and electron microscopy, and it depends strongly on the direction of the kick.", "case": "Hf, bonded to 7 O, in HfO2 (monoclinic baddeleyite structure), kicked in one direction (about 3° off [0 1 0], 38° from pointing at a bonded neighbour)", "series": ["Displacing Hf, bonded to 7 O, in HfO2 (monoclinic baddeleyite structure), as the kick's direction (indexed in axes of about 5.1, 5.2 and 5.3 Å, with β = 99°) changes", "Displacing an atom A, bonded to 7 X, in crystals AX2 of the monoclinic baddeleyite structure, with the kick's direction fixed (about 3° off [0 1 0], 38° from pointing at a bonded neighbour), as the crystal changes"], "method": "Born–Oppenheimer molecular dynamics in r²SCAN, in VASP (plane waves to 400 eV, the PAW files Hf_pv, O_GW_new, the Γ point alone, no spin, and Gaussian smearing of 0.1 eV), in a cell of 192 atoms at the lattice constants of r²SCAN. One atom of the relaxed crystal is given the kick, and our own velocity Verlet integrator moves the atoms on VASP's forces. Friction on the half of the atoms that lie farthest from the kick stands in for the rest of the crystal. A trajectory ends once every atom is back on a site of its own element, though not necessarily its first one, or once the damage has stopped changing. What is left is then relaxed, and counts as damage if an atom is still out of place and the cell lies over 0.5 eV above the perfect one. The kick is raised in strides of 20%, or more while no atom gets far, and the first stride that leaves damage is halved. Where an atom first went over 1.8 bonds and came back, at under two thirds of the threshold, the kicks 9.5% on either side are tried too.", "limits": "The nuclei are classical and start at rest, with no thermal or zero-point motion, which would blur the threshold. The electrons stay in their lowest state without spin, so excited states and doping play no part. The cell as a whole is neutral, though a vacancy and an interstitial in it can take opposite charges. Damage counts as lasting if it's still there at the end, however small the barrier to its healing, so much of it may not survive at room temperature. A stronger kick doesn't always leave more damage, and a narrow window of damage can be missed between the kicks that were tried, or below them.", "tests_of_the_method": "The cell's size, the friction and the rules for ending a trajectory were tested without DFT, on 180 thresholds in eight classical models of Si, diamond, SiC, GaN, CdTe, quartz and MgO, against longer runs in cells of about 4,000 atoms with no friction, and with the damage relaxed in both. Of the thresholds for any damage, 60% were the same and 86% within 20%, but 8% differed by over a factor of 1.5, and those for a vacancy and an interstitial did about as well. In the same models a search in steps of 9.5% found a lower window of damage in a tenth of the cases, a median 30% lower. The PAW files' errors at short range are from two free atoms' energy in r²SCAN, in VASP at 400 eV, less that with all electrons, in PySCF. Of 24 relaxed vacancy–interstitial pairs that were drawn at random (in Al2O3, AlN, GaAs, Ge, MgO, Si3N4, SiC, SiGe, SiO2), and run for 0.5 ps at about 250 K, 24 lasted. ", "lab_check": "In oxides this method missed its check against measurements. It sets r²SCAN's least threshold for a vacancy and an interstitial, over 10 to 16 directions, against one study's least threshold for each atom, as measured by irradiation with electrons: Al in Al2O3, 16.4 against 18 eV (−9%, Radiation Effects 74, 181 (1983)); O in Al2O3, 21.6 against 76 eV (−72%, Radiation Effects 74, 181 (1983)); O in MgO, 19.7 against 49 eV (−60%, J. Chem. Phys. 90, 807 (1989)). Other measurements for O in Al2O3 run from 40 to 90 eV. The median error is 60%, against a pass mark of 25%. Of the 3 pairs whose measured values differ by a factor of 1.5 or more, 3 are in the right order, against a mark of 80%, and the error in their log ratios is 81% of those ratios' size, against a mark of 50%. That is 3 of the 6 atoms that were planned, and the rest were left out for their cost and their little use in chips. Our damage may be among any element and has to last only a picosecond or less, whereas a measurement is put down to one element, and sees only defects that last far longer. The cause of the miss isn't known. These lowest pairs were each run for 0.5 ps at about 280 K and at 890 K. That of O in Al2O3 healed in one of its two runs, but the next lowest, at 23.7 eV, lasted, as did the other two.", "crystal_in_r²SCAN": {"name": "HfO2 (monoclinic baddeleyite structure)", "axes_in_which_directions_are_indexed_Å": {"a": [5.091, 0.0, -0.01], "b": [0.0, 5.159, 0.0], "c": [-0.857, 0.0, 5.198]}, "volume_per_atom_Å³": 11.37, "masses_Da": {"Hf": 178.49, "O": 16.0}, "shortest_distance_between_the_supercell's_images_Å": 13.4, "the_struck_atom's_bonds_Å": {"O": [2.03, 2.04, 2.13, 2.13, 2.15, 2.23, 2.24]}, "the_struck_atom's_Bader_charge": 2.63, "mean_Bader_charges": {"Hf": 2.63, "O": -1.32}}, "direction": {"name": "about 3° off [0 1 0], 38° from pointing at a bonded neighbour", "unit_vector": [0.052, 0.999, 0.008], "atoms_near_its_line": [{"element": "O", "ahead_Å": 0.69, "aside_Å": 2.01}, {"element": "O", "ahead_Å": 0.96, "aside_Å": 2.02}, {"element": "O", "ahead_Å": 1.04, "aside_Å": 1.89}, {"element": "O", "ahead_Å": 1.56, "aside_Å": 1.3}, {"element": "O", "ahead_Å": 3.56, "aside_Å": 1.71}, {"element": "O", "ahead_Å": 3.64, "aside_Å": 1.66}, {"element": "O", "ahead_Å": 4.17, "aside_Å": 1.52}]}, "threshold_displacement_energy_in_r²SCAN": {"for_any_lasting_damage": {"eV": 41.0, "between_eV": [39.1, 42.8]}, "for_a_vacancy_and_an_interstitial": {"eV": 41.0, "between_eV": [39.1, 42.8]}, "about": "Each is the middle of the two kicks that it lies between. The second needs an empty site: one that is left over when as many sites as possible are each given an atom of their own, within 0.8 of their shortest bond, or 0.65 for an atom of another element that has a nearer site. The second is usually sought up to three times the first, or 153 eV. The first also counts switched bonds and swapped atoms, if they cost over 0.5 eV. Either counts damage among any of the crystal's elements, and not only the struck one."}, "kicks_tried_in_r²SCAN": [{"kick_eV": 11.9, "outcome": "no damage: the crystal healed", "farthest_move_of_the_struck_atom_Å": 1.55, "most_kinetic_energy_of_another_atom_eV": 0.7, "fs": 393, "steps": 107, "drift_in_energy_as_percent_of_the_kick": 5.6}, {"kick_eV": 14.3, "outcome": "no damage: the crystal healed", "farthest_move_of_the_struck_atom_Å": 2.32, "most_kinetic_energy_of_another_atom_eV": 0.7, "fs": 505, "steps": 137, "drift_in_energy_as_percent_of_the_kick": 7.3}, {"kick_eV": 17.2, "outcome": "no damage: the crystal healed", "farthest_move_of_the_struck_atom_Å": 2.57, "most_kinetic_energy_of_another_atom_eV": 0.7, "fs": 487, "steps": 133, "drift_in_energy_as_percent_of_the_kick": 4.0}, {"kick_eV": 20.6, "outcome": "no damage: the crystal healed", "farthest_move_of_the_struck_atom_Å": 2.8, "most_kinetic_energy_of_another_atom_eV": 1.0, "fs": 525, "steps": 145, "drift_in_energy_as_percent_of_the_kick": 3.7}, {"kick_eV": 24.8, "outcome": "no damage: the crystal healed", "farthest_move_of_the_struck_atom_Å": 3.03, "most_kinetic_energy_of_another_atom_eV": 1.4, "fs": 523, "steps": 148, "drift_in_energy_as_percent_of_the_kick": 2.2}, {"kick_eV": 29.7, "outcome": "no damage: the crystal healed", "farthest_move_of_the_struck_atom_Å": 3.26, "most_kinetic_energy_of_another_atom_eV": 2.1, "fs": 512, "steps": 151, "drift_in_energy_as_percent_of_the_kick": 1.4}, {"kick_eV": 35.7, "outcome": "no damage: the crystal healed", "farthest_move_of_the_struck_atom_Å": 3.48, "most_kinetic_energy_of_another_atom_eV": 3.2, "fs": 490, "steps": 151, "drift_in_energy_as_percent_of_the_kick": 1.2}, {"kick_eV": 39.1, "outcome": "no damage: the crystal healed", "farthest_move_of_the_struck_atom_Å": 3.6, "most_kinetic_energy_of_another_atom_eV": 4.0, "fs": 518, "steps": 161, "drift_in_energy_as_percent_of_the_kick": -0.5}, {"kick_eV": 42.8, "outcome": "damage (empty sites: 2 Hf; atoms between sites or sharing one: 2 Hf)", "farthest_move_of_the_struck_atom_Å": 3.71, "most_kinetic_energy_of_another_atom_eV": 5.0, "stored_energy_eV": 12.84, "fs": 586, "steps": 185, "drift_in_energy_as_percent_of_the_kick": 1.1}], "course_of_the_weakest_damaging_kick_in_r²SCAN": {"kick_eV": 42.8, "columns": ["fs", "the struck atom's distance from its site, Å", "its kinetic energy, eV", "the cell's potential energy, eV"], "rows": [[9.58, 0.64, 37.18, 4.84], [12.96, 0.85, 33.69, 6.93], [18.29, 1.16, 29.56, 10.35], [28.03, 1.69, 26.01, 12.21], [40.68, 2.34, 22.38, 13.01], [62.06, 3.17, 7.44, 24.14], [92.12, 3.62, 2.15, 26.51], [137.05, 3.62, 0.7, 28.52], [207.14, 3.23, 0.26, 26.75], [311.03, 3.01, 0.13, 23.86], [465.94, 2.76, 0.04, 21.41]], "highest_potential_energy": {"eV": 29.35, "as_percent_of_the_kick": 69, "fs": 115.0, "the_struck_atom's_distance_from_its_site_Å": 3.71}, "most_kinetic_energy_of_another_atom": {"element": "Hf", "eV": 4.98, "fs": 87.4}, "closest_approaches_Å": {"Hf–Hf": 2.17, "Hf–O": 1.66, "O–O": 1.99}, "error_of_the_PAW_files_for_two_free_atoms_that_close_as_percent_of_the_kick": {"Hf–Hf": -0.2, "Hf–O": 0.0}}, "what_it_leaves_in_r²SCAN": {"kick_eV": 42.8, "the_struck_atom_ends": "between sites, 3.1 Å from its start", "empty_sites": [{"element": "Hf", "from_the_struck_atom's_site_Å": 0.0}, {"element": "Hf", "from_the_struck_atom's_site_Å": 5.16}], "atoms_out_of_place": 2, "those_atoms": [{"atom": "the struck Hf (number 0)", "moved_Å": 3.06, "nearest_site": "O", "from_that_site_Å": 1.62, "from_the_nearest_empty_site_or_its_periodic_image_Å": 2.31, "neighbours_Å": [["O", 1.9], ["O", 1.95], ["O", 2.02], ["O", 2.09], ["O", 2.2], ["O", 2.32], ["Hf", 2.81], ["Hf", 2.91]]}, {"atom": "another Hf (number 132)", "moved_Å": 1.84, "nearest_site": "O", "from_that_site_Å": 1.38, "from_the_nearest_empty_site_or_its_periodic_image_Å": 1.84, "neighbours_Å": [["O", 1.88], ["O", 1.96], ["O", 2.12], ["O", 2.22], ["O", 2.25], ["O", 2.33], ["O", 2.36], ["Hf", 2.82]]}], "atoms_that_took_a_like_atom's_site": 0, "stored_energy_eV": 12.84, "stored_as_percent_of_the_kick": 30}, "energies_by_method": {"about": "Single points in VASP, without spin, on the r²SCAN structures from the kick of 42.8 eV, each less the perfect cell's energy in the same method. They show how far the methods agree on the energies behind the threshold, and aren't thresholds themselves.", "potential_energy_of_its_highest_frame": {"r²SCAN": {"eV": 29.35}, "PBEsol": {"eV": 27.76, "percent_over_r²SCAN": -5.4}, "RPBE": {"eV": 29.04, "percent_over_r²SCAN": -1.1}, "HSE06": {"eV": 29.54, "percent_over_r²SCAN": 0.6}, "with_other_settings": {"r²SCAN on four k-points": {"eV": 29.36, "percent_over_r²SCAN": 0.0}}, "the_methods_agree_on_its_sign": true}, "energy_stored_in_the_relaxed_damage": {"r²SCAN": {"eV": 12.84}, "PBEsol": {"eV": 12.1, "percent_over_r²SCAN": -5.8}, "RPBE": {"eV": 12.77, "percent_over_r²SCAN": -0.5}, "HSE06": {"eV": 12.86, "percent_over_r²SCAN": 0.2}, "with_other_settings": {"r²SCAN on four k-points": {"eV": 12.84, "percent_over_r²SCAN": 0.0}}, "the_methods_agree_on_its_sign": true}, "spin": "In r²SCAN, a start from parallel moments on the atoms around the damage finds no lower state with spin."}, "projectiles_from_r²SCAN's_threshold_for_any_damage": {"about": "The least energy with which each could hand a free atom of this element 41.0 eV, in one head-on collision. These aren't a real ion's thresholds: it loses energy on its way in and pushes on several atoms at once, but in a compound can hand on more by way of another element's atom.", "ions_eV": {"H": 1840.0, "He": 478.0, "B": 190.0, "F": 118.0, "Ar": 68.6, "As": 49.2, "Xe": 42.0}, "electron_keV": 1400.0}, "doubts": ["Some of these results are doubtful; see the notes after them."], "structures": {"about": "Lengths are in Å, positions are Cartesian, and atoms are counted from 0.", "primitive_cell": {"symbols": ["Hf", "Hf", "Hf", "Hf", "O", "O", "O", "O", "O", "O", "O", "O"], "cell": [[5.0915, 0.0, -0.0104], [0.0, 5.1587, 0.0], [-0.8572, 0.0, 5.1976]], "positions": [[0.4599, 0.216, 4.1151], [3.7744, 4.9427, 1.0721], [3.3457, 2.7954, 3.6709], [0.8885, 2.3634, 1.5163], [0.2476, 3.8289, 0.1092], [3.9866, 1.3299, 5.078], [4.4152, 1.2495, 2.4792], [-0.181, 3.9092, 2.708], [2.0543, 0.856, 0.8077], [2.1799, 4.3027, 4.3795], [2.6085, 3.4354, 1.7807], [1.6257, 1.7234, 3.4065]]}, "struck_atom_of_the_primitive_cell": 0, "supercell_in_primitive_vectors": [[2, 0, 2], [1, -1, -2], [2, 2, 0]], "struck_atom_of_the_supercell": {"number": 0, "starts_at": [0.461, 0.216, 4.115]}, "supercell_after_the_kick_of_42.8_eV": {"symbols": ["Hf", "Hf", "Hf", "Hf", "O", "O", "O", "O", "O", "O", "O", "O", "Hf", "Hf", "Hf", "Hf", "O", "O", "O", "O", "O", "O", "O", "O", "Hf", "Hf", "Hf", "Hf", "O", "O", "O", "O", "O", "O", "O", "O", "Hf", "Hf", "Hf", "Hf", "O", "O", "O", "O", "O", "O", "O", "O", "Hf", "Hf", "Hf", "Hf", "O", "O", "O", "O", "O", "O", "O", "O", "Hf", "Hf", "Hf", "Hf", "O", "O", "O", "O", "O", "O", "O", "O", "Hf", "Hf", "Hf", "Hf", "O", "O", "O", "O", "O", "O", "O", "O", "Hf", "Hf", "Hf", "Hf", "O", "O", "O", "O", "O", "O", "O", "O", "Hf", "Hf", "Hf", "Hf", "O", "O", "O", "O", "O", "O", "O", "O", "Hf", "Hf", "Hf", "Hf", "O", "O", "O", "O", "O", "O", "O", "O", "Hf", "Hf", "Hf", "Hf", "O", "O", "O", "O", "O", "O", "O", "O", "Hf", "Hf", "Hf", "Hf", "O", "O", "O", "O", "O", "O", "O", "O", "Hf", "Hf", "Hf", "Hf", "O", "O", "O", "O", "O", "O", "O", "O", "Hf", "Hf", "Hf", "Hf", "O", "O", "O", "O", "O", "O", "O", "O", "Hf", "Hf", "Hf", "Hf", "O", "O", "O", "O", "O", "O", "O", "O", "Hf", "Hf", "Hf", "Hf", "O", "O", "O", "O", "O", "O", "O", "O"], "cell": [[8.4685, 0.0, 10.3744], [6.806, -5.1587, -10.4056], [10.183, 10.3175, -0.0208]], "positions": [[1.02, 3.19, 4.59], [3.83, 4.99, 1.02], [3.7, 2.81, 3.53], [0.9, 2.34, 1.53], [0.27, 3.87, 0.2], [4.07, 1.39, 5.03], [4.51, 1.23, 2.44], [-0.09, 3.75, 2.91], [2.03, 0.81, 0.84], [2.49, 4.36, 4.31], [2.76, 3.45, 1.67], [1.85, 1.93, 3.36], [6.37, 0.14, -1.03], [9.69, 4.91, -4.1], [9.31, 2.8, -1.5], [6.73, 2.41, -3.39], [6.24, 3.77, -5.03], [9.95, 1.29, -0.13], [10.38, 1.28, -2.73], [5.72, 3.92, -2.44], [8.13, 1.18, -4.48], [8.1, 4.25, -0.76], [8.45, 3.55, -3.24], [7.6, 1.64, -1.73], [5.57, 0.15, 4.12], [8.89, 4.94, 1.08], [8.45, 2.76, 3.67], [6.07, 2.35, 1.45], [5.36, 3.83, 0.09], [9.06, 1.29, 5.06], [9.47, 1.2, 2.44], [5.1, 3.98, 2.63], [7.18, 0.81, 0.8], [7.33, 4.31, 4.36], [7.76, 3.4, 1.77], [6.71, 1.73, 3.41], [4.71, 0.2, 9.26], [8.04, 4.94, 6.27], [7.58, 2.81, 8.88], [5.16, 2.35, 6.68], [4.63, 3.86, 5.3], [8.24, 1.34, 10.23], [8.64, 1.24, 7.66], [4.02, 3.93, 7.86], [6.32, 0.84, 6.0], [6.45, 4.32, 9.61], [6.87, 3.45, 6.98], [5.86, 1.75, 8.59], [5.67, 5.43, 4.09], [8.92, 10.14, 1.11], [8.52, 8.06, 3.66], [6.06, 7.57, 1.47], [5.32, 9.03, 0.08], [9.08, 6.45, 5.06], [9.49, 6.37, 2.48], [4.96, 9.11, 2.67], [7.19, 6.04, 0.79], [7.21, 9.47, 4.37], [7.65, 8.7, 1.78], [6.78, 6.93, 3.39], [11.54, 0.2, -1.09], [14.82, 4.92, -4.2], [14.37, 2.8, -1.56], [11.95, 2.38, -3.71], [11.24, 3.85, -5.14], [15.05, 1.34, -0.15], [15.45, 1.25, -2.75], [10.86, 3.89, -2.51], [13.15, 0.88, -4.4], [13.21, 4.32, -0.84], [13.62, 3.44, -3.41], [12.67, 1.71, -1.81], [10.58, 0.13, 4.1], [13.87, 4.95, 1.06], [13.26, 2.8, 3.65], [11.0, 2.31, 1.47], [10.43, 3.8, 0.08], [14.07, 1.43, 5.14], [14.72, 1.32, 2.5], [10.04, 3.88, 2.69], [12.28, 0.87, 0.81], [12.37, 4.38, 4.36], [12.75, 3.4, 1.77], [11.69, 1.68, 3.39], [9.75, 0.21, 9.28], [13.07, 4.97, 6.28], [12.61, 2.78, 8.91], [10.2, 2.35, 6.7], [9.61, 3.8, 5.3], [13.32, 1.32, 10.28], [13.71, 1.19, 7.74], [9.17, 3.9, 7.91], [11.32, 0.8, 6.01], [11.55, 4.37, 9.49], [11.96, 3.38, 6.93], [10.91, 1.76, 8.63], [11.47, 5.37, -1.09], [14.76, 10.1, -4.17], [14.28, 7.95, -1.46], [11.91, 7.49, -3.7], [11.29, 8.93, -5.13], [14.96, 6.49, -0.06], [15.31, 6.31, -2.57], [10.86, 9.06, -2.53], [13.0, 5.97, -4.38], [13.23, 9.53, -0.85], [13.63, 8.55, -3.41], [12.58, 6.92, -1.75], [10.6, 5.41, 4.08], [13.92, 10.09, 1.08], [13.48, 7.99, 3.68], [11.03, 7.58, 1.51], [10.46, 9.0, 0.03], [14.17, 6.47, 5.06], [14.6, 6.29, 2.5], [9.96, 8.98, 2.54], [12.17, 5.94, 0.82], [12.47, 9.55, 4.22], [12.86, 8.48, 1.68], [11.77, 6.91, 3.41], [9.81, 5.41, 9.24], [12.82, 10.28, 5.97], [12.69, 8.0, 8.8], [10.2, 7.56, 6.66], [9.45, 8.91, 5.35], [13.37, 6.53, 10.21], [13.74, 6.41, 7.63], [9.14, 9.04, 7.92], [11.38, 6.02, 5.99], [11.44, 9.41, 9.58], [11.89, 8.74, 6.92], [10.98, 6.9, 8.52], [15.9, 2.04, 4.27], [19.06, 4.98, 1.0], [18.8, 2.79, 3.54], [16.22, 2.35, 1.34], [15.49, 3.85, 0.12], [19.35, 1.36, 5.02], [19.79, 1.29, 2.4], [15.15, 3.72, 2.84], [17.44, 0.95, 0.62], [17.22, 3.82, 4.48], [17.87, 3.56, 1.79], [17.26, 1.52, 3.07], [16.55, 5.34, -1.05], [20.01, 10.18, -4.17], [19.48, 7.92, -1.64], [16.71, 7.43, -3.51], [16.26, 8.9, -4.99], [20.09, 6.51, -0.23], [20.53, 6.44, -2.83], [15.88, 9.02, -2.44], [18.19, 6.54, -4.6], [18.27, 9.35, -0.86], [18.61, 8.81, -3.64], [17.77, 6.79, -1.88], [15.69, 5.36, 4.12], [19.04, 10.02, 1.03], [18.6, 7.9, 3.62], [16.12, 7.48, 1.51], [15.5, 8.97, 0.12], [19.18, 6.43, 5.02], [19.67, 6.42, 2.4], [15.1, 9.02, 2.7], [17.34, 6.07, 0.73], [17.45, 9.4, 4.35], [17.83, 8.58, 1.77], [16.94, 6.74, 3.34], [14.9, 5.4, 9.29], [18.2, 10.08, 6.24], [17.76, 7.96, 8.84], [15.28, 7.57, 6.67], [14.68, 9.02, 5.3], [18.38, 6.49, 10.25], [18.81, 6.37, 7.64], [14.29, 9.02, 7.92], [16.5, 6.02, 5.91], [16.6, 9.45, 9.54], [17.04, 8.58, 6.94], [16.07, 6.85, 8.54], [20.81, 5.38, 4.08], [24.19, 10.12, 1.14], [23.63, 7.84, 3.64], [21.27, 7.51, 1.42], [20.62, 8.97, 0.03], [24.07, 6.58, 5.23], [24.69, 6.52, 2.33], [20.16, 9.04, 2.64], [22.4, 6.03, 0.74], [22.51, 9.46, 4.34], [22.96, 8.65, 1.76], [21.91, 6.89, 3.34]]}}, "notes_on_the_results": {"doubts": ["At 42.8 eV one of the 2 sites that count as empty has its own atom only 0.91 bonds away, so there may be one vacancy fewer."]}, "run_times": ["r²SCAN relaxation of the crystal's own cell in VASP (12 atoms): 1,256 s on 16 vCPUs (AMD EPYC).", "r²SCAN relaxation in VASP (192 atoms): 913 s on 32 vCPUs (AMD EPYC).", "a leg of a r²SCAN trajectory in VASP, 19 runs (192 atoms): 1,309 to 7,835 s each on 32 vCPUs (AMD EPYC, Intel Xeon).", "r²SCAN relaxation after a trajectory, in VASP (192 atoms): 998 s on 32 vCPUs (AMD EPYC).", "single points in VASP (r²SCAN, PBEsol, RPBE), 3 runs (192 atoms): 355 to 510 s each on 32 vCPUs (AMD EPYC).", "single point in VASP (r²SCAN), 4 runs (192 atoms): 447 to 1,182 s each on 32 vCPUs (AMD EPYC, Intel Xeon).", "single points in VASP (r²SCAN, HSE06), 3 runs (192 atoms): 2,478 to 2,789 s each on 32 vCPUs (AMD EPYC).", "r²SCAN single point in VASP, with Bader's charges by critic2 (192 atoms): 284 s on 32 vCPUs (AMD EPYC)."]}